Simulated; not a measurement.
{"material": "amorphous Ta₂Zr₂O₉ on InAlAs₂", "family": "amorphous insulators on silicon, germanium and other cubic channels", "design": {"channel": "InAlAs2", "host": "Ta", "guest": "Zr", "share": 0.5, "nitrogen": 0}, "what": "one cell of amorphous Ta₂Zr₂O₉", "formula": "Ta16Zr16O72", "method": "Quenched from the melt with the learned potential PET-MAD, which also gave the vibrations, and relaxed with its cell in r²SCAN (our DFT code). The gap with vibrations is from one snapshot, so its difference from the gap at rest is noisy. A gap is at Γ. It passes over one filled level for every 20 anions, and up to as many empty ones that are spread over fewer than ten atoms. The optical permittivity is from r²SCAN in VASP.", "check_against_measurements": {"summary": "This method failed its check, against internal photoemission from one group on 12 channels and photoemission from seven groups on silicon. Between channels, a change in the insulator's conduction edge over the channel's valence edge was 0.68 eV off (root mean square), where 0.5 was allowed and predicting no change gives 0.70. A change of insulator was 0.69 eV off for electrons, against 0.64, and 0.87 for holes, against 0.92. Without silica, both were about twice as far off as predicting no change. Against internal photoemission, the conduction edges of insulators other than silica lay 0.5 eV too low on silicon, on average, and 0.5 eV too high on germanium. Barriers for holes were 0.7 eV too high on average, and Al₂O₃'s and HfO₂'s on silicon 0.9 to 2.3 eV too high. Nine of the alloy channels weren't compared, SiGe among them. The channel's gap, which the barrier for electrons subtracts, is unchecked, as are the density, the permittivity and the bonds.", "properties": {}}, "caveats": ["By our own rule, a cell is partly crystallised if its cations' strongest Bragg peak is over half a perfect crystal's. Glassy ones have 0.15 to 0.4 of it, and some lie between.", "The hybrid's gaps of these glasses can miss those of real films by about 2 eV either way. Silica's is 9.9 eV against a measured 8.9 (Afanas'ev and Stesmans, 2000)."], "quench_ps": 13.8, "partly_crystallised": false, "density_g_cm3": 6.219, "optical_permittivity_zz": 4.044, "gap_ev": {"r2scan": 3.992, "hse06": 5.041, "dielectric_dependent_pbe0": 5.783, "dielectric_dependent_pbe0_with_vibrations": 5.753}, "cations": {"Ta": {"anions_around": 5.688, "median_bond_angstrom": 1.96}, "Zr": {"anions_around": 6.312, "median_bond_angstrom": 2.133}}, "largest_force_left_ev_angstrom": 0.055, "structure_from_learned_potential": {"lattice_angstrom": [[11.497, 0.0, 0.0], [0.0, 11.497, 0.0], [0.0, 0.0, 11.497]], "sites_fractional": [["Ta", 0.7879, 0.8279, 0.0257], ["O", 0.6045, 0.0755, 0.6752], ["O", 0.7157, 0.583, 0.7105], ["Ta", 0.5409, 0.0952, 0.8346], ["O", 0.5408, 0.0033, 0.4242], ["O", 0.6305, 0.5713, 0.9405], ["O", 0.8356, 0.773, 0.8597], ["O", 0.2183, 0.2871, 0.2861], ["O", 0.9256, 0.9241, 0.9931], ["O", 0.2536, 0.0481, 0.038], ["O", 0.1035, 0.5363, 0.6529], ["O", 0.6037, 0.5198, 0.4463], ["O", 0.0744, 0.344, 0.8439], ["O", 0.807, 0.6153, 0.3767], ["Zr", 0.6772, 0.9887, 0.2788], ["Ta", 0.4092, 0.1021, 0.4159], ["O", 0.9568, 0.8986, 0.2319], ["O", 0.659, 0.3137, 0.3345], ["Ta", 0.177, 0.7155, 0.9332], ["Zr", 0.0593, 0.7699, 0.26], ["O", 0.3592, 0.4612, 0.4191], ["Ta", 0.3807, 0.7598, 0.6893], ["Zr", 0.1856, 0.467, 0.7811], ["O", 0.4554, 0.6209, 0.1125], ["O", 0.0771, 0.4651, 0.4104], ["O", 0.9047, 0.4558, 0.9936], ["O", 0.2095, 0.5242, 0.2012], ["Zr", 0.4421, 0.6071, 0.9417], ["O", 0.2565, 0.7209, 0.5928], ["O", 0.8607, 0.2241, 0.0902], ["O", 0.8077, 0.9653, 0.6403], ["O", 0.6993, 0.0495, 0.8709], ["Zr", 0.0804, 0.7039, 0.6098], ["Ta", 0.3831, 0.7437, 0.1934], ["O", 0.4662, 0.697, 0.3294], ["O", 0.4561, 0.003, 0.9478], ["O", 0.9806, 0.0723, 0.4726], ["O", 0.997, 0.601, 0.2525], ["Zr", 0.4252, 0.0508, 0.124], ["Ta", 0.6754, 0.7085, 0.8166], ["O", 0.8252, 0.6844, 0.0877], ["Ta", 0.8021, 0.1052, 0.7474], ["Zr", 0.9492, 0.2354, 0.5118], ["Zr", 0.1736, 0.196, 0.1306], ["O", 0.3205, 0.7463, 0.011], ["O", 0.8513, 0.4421, 0.2081], ["Ta", 0.6327, 0.6723, 0.3375], ["O", 0.9046, 0.31, 0.3527], ["O", 0.5034, 0.6798, 0.7812], ["Zr", 0.9314, 0.0529, 0.1292], ["Zr", 0.7416, 0.521, 0.07], ["Ta", 0.9162, 0.4881, 0.3583], ["Zr", 0.0494, 0.521, 0.093], ["O", 0.2338, 0.7809, 0.2496], ["O", 0.6398, 0.7977, 0.9618], ["O", 0.0842, 0.349, 0.091], ["O", 0.3072, 0.0964, 0.5384], ["O", 0.753, 0.9613, 0.1194], ["O", 0.804, 0.1184, 0.2706], ["O", 0.0733, 0.7189, 0.7954], ["O", 0.669, 0.7299, 0.503], ["O", 0.0973, 0.2568, 0.5895], ["O", 0.4706, 0.4044, 0.219], ["O", 0.294, 0.6284, 0.8176], ["O", 0.0683, 0.1035, 0.2208], ["O", 0.6718, 0.3538, 0.1005], ["O", 0.0405, 0.1505, 0.0028], ["Zr", 0.2357, 0.1947, 0.6714], ["O", 0.3787, 0.105, 0.7736], ["O", 0.9446, 0.0484, 0.7899], ["O", 0.8195, 0.2091, 0.6183], ["O", 0.6563, 0.8293, 0.7195], ["O", 0.8581, 0.4593, 0.5175], ["O", 0.1435, 0.8883, 0.9104], ["O", 0.1672, 0.0915, 0.7974], ["O", 0.8948, 0.6903, 0.5931], ["O", 0.4717, 0.8466, 0.5936], ["O", 0.4627, 0.2526, 0.4328], ["O", 0.6544, 0.5712, 0.2122], ["O", 0.3308, 0.0698, 0.2796], ["O", 0.3681, 0.2239, 0.092], ["O", 0.5476, 0.2354, 0.9076], ["Ta", 0.2745, 0.0058, 0.8796], ["Zr", 0.9837, 0.8817, 0.8218], ["O", 0.4068, 0.4425, 0.9504], ["O", 0.0384, 0.7813, 0.4377], ["O", 0.2923, 0.3472, 0.7183], ["O", 0.1459, 0.5446, 0.9477], ["Ta", 0.7792, 0.2807, 0.2275], ["O", 0.5663, 0.1071, 0.2017], ["Ta", 0.5167, 0.4004, 0.3709], ["Ta", 0.961, 0.2918, 0.9505], ["Zr", 0.492, 0.335, 0.0524], ["Ta", 0.7698, 0.6006, 0.5558], ["O", 0.6682, 0.8105, 0.2652], ["O", 0.845, 0.242, 0.8493], ["O", 0.0825, 0.7105, 0.0699], ["O", 0.7589, 0.9402, 0.4332], ["Ta", 0.2222, 0.4372, 0.334], ["O", 0.0269, 0.8769, 0.6468], ["O", 0.4576, 0.8833, 0.1701], ["Zr", 0.9253, 0.9189, 0.5025], ["Zr", 0.6393, 0.9254, 0.571], ["O", 0.3269, 0.8705, 0.7903]]}, "structure_after_r2scan": {"lattice_angstrom": [[11.349, 0.226, -0.321], [0.226, 11.608, -0.204], [-0.321, -0.204, 11.178]], "sites_fractional": [["Ta", 0.8, 0.8283, 0.0639], ["O", 0.6434, 0.0799, 0.661], ["O", 0.6947, 0.6327, 0.7106], ["Ta", 0.5563, 0.0594, 0.832], ["O", 0.5468, 0.9992, 0.4178], ["O", 0.6202, 0.594, 0.9332], ["O", 0.8101, 0.7751, 0.8739], ["O", 0.2134, 0.2954, 0.3146], ["O", 0.9159, 0.9216, 0.9943], ["O", 0.2504, 0.0393, 0.0511], ["O", 0.0939, 0.5183, 0.6757], ["O", 0.6101, 0.5461, 0.4473], ["O", 0.0864, 0.3246, 0.8556], ["O", 0.8079, 0.6236, 0.3762], ["Zr", 0.6838, 0.0028, 0.2856], ["Ta", 0.4327, 0.122, 0.3896], ["O", 0.9285, 0.8722, 0.2096], ["O", 0.6729, 0.3374, 0.3381], ["Ta", 0.159, 0.7052, 0.9371], ["Zr", 0.0577, 0.7633, 0.264], ["O", 0.3707, 0.4796, 0.4347], ["Ta", 0.3765, 0.7674, 0.6598], ["Zr", 0.1917, 0.4465, 0.7969], ["O", 0.4194, 0.6296, 0.1062], ["O", 0.0832, 0.4911, 0.4394], ["O", 0.899, 0.4435, 0.986], ["O", 0.2029, 0.5187, 0.2179], ["Zr", 0.4323, 0.6024, 0.935], ["O", 0.2557, 0.6891, 0.5776], ["O", 0.8524, 0.2239, 0.0835], ["O", 0.8136, 0.9212, 0.6672], ["O", 0.72, 0.079, 0.8689], ["Zr", 0.0814, 0.6782, 0.6172], ["Ta", 0.3752, 0.7746, 0.1811], ["O", 0.4787, 0.7291, 0.3147], ["O", 0.4321, 0.9809, 0.9245], ["O", 0.01, 0.9928, 0.4397], ["O", 0.9962, 0.599, 0.2597], ["Zr", 0.4299, 0.0701, 0.0971], ["Ta", 0.6472, 0.7443, 0.8398], ["O", 0.8349, 0.6668, 0.0829], ["Ta", 0.8166, 0.1121, 0.7291], ["Zr", 0.9869, 0.1616, 0.4487], ["Zr", 0.1756, 0.19, 0.1555], ["O", 0.3043, 0.784, 0.9973], ["O", 0.8513, 0.4488, 0.2089], ["Ta", 0.6435, 0.6912, 0.3207], ["O", 0.9214, 0.3183, 0.3548], ["O", 0.4787, 0.6961, 0.782], ["Zr", 0.9222, 0.0601, 0.1257], ["Zr", 0.7404, 0.5207, 0.0586], ["Ta", 0.9208, 0.4915, 0.3734], ["Zr", 0.04, 0.5147, 0.1005], ["O", 0.2315, 0.7993, 0.2524], ["O", 0.6372, 0.8099, 0.9984], ["O", 0.078, 0.3413, 0.1031], ["O", 0.3429, 0.0984, 0.5162], ["O", 0.7459, 0.988, 0.1171], ["O", 0.8122, 0.1319, 0.2842], ["O", 0.0423, 0.7029, 0.8086], ["O", 0.6774, 0.7545, 0.495], ["O", 0.12, 0.2007, 0.554], ["O", 0.4679, 0.4105, 0.2214], ["O", 0.2745, 0.6183, 0.8292], ["O", 0.0494, 0.1176, 0.2483], ["O", 0.6672, 0.3609, 0.0958], ["O", 0.0397, 0.14, 0.014], ["Zr", 0.2689, 0.1771, 0.6618], ["O", 0.4421, 0.1383, 0.7441], ["O", 0.955, 0.044, 0.7938], ["O", 0.8656, 0.1542, 0.5759], ["O", 0.595, 0.8894, 0.7675], ["O", 0.8494, 0.4737, 0.5249], ["O", 0.12, 0.8783, 0.9047], ["O", 0.2108, 0.0918, 0.8037], ["O", 0.893, 0.6956, 0.6], ["O", 0.4688, 0.8427, 0.5642], ["O", 0.4837, 0.2712, 0.4377], ["O", 0.6458, 0.5826, 0.1967], ["O", 0.3243, 0.0962, 0.261], ["O", 0.3445, 0.2395, 0.0915], ["O", 0.5342, 0.1648, 0.9824], ["Ta", 0.2556, 0.9685, 0.8935], ["Zr", 0.9469, 0.8722, 0.8076], ["O", 0.4178, 0.434, 0.9342], ["O", 0.0344, 0.7504, 0.4413], ["O", 0.2906, 0.3387, 0.7028], ["O", 0.1435, 0.5343, 0.9628], ["Ta", 0.7855, 0.293, 0.2287], ["O", 0.551, 0.1233, 0.2352], ["Ta", 0.5233, 0.4165, 0.3773], ["Ta", 0.9659, 0.2832, 0.9488], ["Zr", 0.4856, 0.3266, 0.0553], ["Ta", 0.7578, 0.6128, 0.5597], ["O", 0.6968, 0.818, 0.2415], ["O", 0.8525, 0.2531, 0.8209], ["O", 0.0779, 0.704, 0.0809], ["O", 0.7625, 0.953, 0.4429], ["Ta", 0.2237, 0.4469, 0.3585], ["O", 0.0439, 0.8559, 0.6551], ["O", 0.4571, 0.9066, 0.1624], ["Zr", 0.9224, 0.8808, 0.5142], ["Zr", 0.6345, 0.9263, 0.571], ["O", 0.299, 0.8784, 0.7458]]}, "run_times": ["r²SCAN and HSE06 on the channel's crystal in our DFT code (8 atoms): 322 s on 16 vCPUs (Intel Xeon).", "melt, quench and vibrations of the glass with PET-MAD, 6 runs (104 atoms): 978 to 2,252 s each on 4 vCPUs (AMD EPYC, Intel Xeon).", "r²SCAN relaxation of the glass in our DFT code, 6 runs (104 atoms): 138 to 628 s each on 16 vCPUs (AMD EPYC, Intel Xeon).", "levels of the glass in our DFT code, once with HSE06 and twice with dielectric-dependent PBE0, 6 runs (104 atoms): 210 to 450 s each on 16 vCPUs (AMD EPYC).", "melt and quench of the insulator on the channel with PET-MAD, 10 runs (230 atoms): 638 to 1,238 s each on 16 vCPUs (AMD EPYC, Intel Xeon).", "r²SCAN relaxation of the stack in our DFT code, 10 runs (230 atoms): 170 to 600 s each on 16 vCPUs (AMD EPYC, Intel Xeon)."]}